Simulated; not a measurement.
{"formula": "C12H13NO4S", "space_group": "P-1", "property": "electric field gradients and quadrupole couplings", "method": {"name": "r²SCAN+rVV10", "program": "dft", "known_error": "In our tests on 74 crystals, 83 quadrupole couplings of various elements lay typically 10% from the measured ones, and within 25% four times in five, though small ones can be far off."}, "notes": ["The gradients are for atoms at rest. Vzz is the tensor's principal value of largest size. A coupling is the size of eQVzz/h, for the isotope's tabulated quadrupole moment Q (Stone, IAEA, INDC(NDS)-0833, 2021). A site's number counts its element's sites in the structure's order.", "Our tests had no ²H, and no ¹⁴N in a molecule. Where water or a CH₃, NH₃ or NH₄ group turns, a measured coupling is an average, and can be far smaller.", "The remaining notes are on the crystal's structure and ground state.", "In a crystal of molecules, the gap in r²SCAN+rVV10 was typically 35 to 45% narrower than by G₀W₀ in our tests."], "caution": "Some of these results are doubtful; see the notes after them.", "structure": {"cell": {"a": 5.853, "b": 8.166, "c": 12.833, "alpha": 106.75, "beta": 92.16, "gamma": 105.6}, "sites": [["C", "2i", 0.0657, 0.2162, 0.1618], ["C", "2i", 0.1002, 0.164, 0.2539], ["C", "2i", 0.0951, 0.7091, 0.2716], ["C", "2i", 0.0922, 0.9341, 0.7081], ["C", "2i", 0.1299, 0.3747, 0.7857], ["C", "2i", 0.148, 0.3352, 0.5567], ["C", "2i", 0.1648, 0.8309, 0.8918], ["C", "2i", 0.205, 0.3726, 0.8972], ["C", "2i", 0.2935, 0.7896, 0.2162], ["C", "2i", 0.2762, 0.5035, 0.6475], ["C", "2i", 0.3226, 0.9818, 0.7623], ["C", "2i", 0.3586, 0.9289, 0.8544], ["H", "2i", 0.0643, 0.9754, 0.6369], ["H", "2i", 0.1061, 0.2505, 0.9126], ["H", "2i", 0.1315, 0.363, 0.479], ["H", "2i", 0.2165, 0.2933, 0.1327], ["H", "2i", 0.1763, 0.4861, 0.9597], ["H", "2i", 0.1958, 0.7904, 0.9631], ["H", "2i", 0.1762, 0.602, 0.663], ["H", "2i", 0.2784, 0.1968, 0.2958], ["H", "2i", 0.2343, 0.2299, 0.5487], ["H", "2i", 0.3957, 0.3858, 0.9039], ["H", "2i", 0.4529, 0.5608, 0.628], ["H", "2i", 0.4886, 0.96, 0.3631], ["H", "2i", 0.4629, 0.0366, 0.1042], ["O", "2i", 0.2435, 0.932, 0.4684], ["O", "2i", 0.2842, 0.6295, 0.435], ["O", "2i", 0.2852, 0.7358, 0.116], ["O", "2i", 0.3158, 0.4637, 0.7474], ["N", "2i", 0.485, 0.9222, 0.2803], ["S", "2i", 0.1454, 0.7409, 0.4122]], "relaxed_in": "r²SCAN+rVV10", "starting_structure": "a measured one from the Crystallography Open Database"}, "values": {"sites": {"C1": {"Vzz_1e21_V_per_m2": 2.9, "asymmetry": 0.12}, "C2": {"Vzz_1e21_V_per_m2": 2.87, "asymmetry": 0.19}, "C3": {"Vzz_1e21_V_per_m2": 2.01, "asymmetry": 0.81}, "C4": {"Vzz_1e21_V_per_m2": 2.51, "asymmetry": 0.19}, "C5": {"Vzz_1e21_V_per_m2": -4.03, "asymmetry": 0.56}, "C6": {"Vzz_1e21_V_per_m2": 1.94, "asymmetry": 0.53}, "C7": {"Vzz_1e21_V_per_m2": 3.29, "asymmetry": 0.08}, "C8": {"Vzz_1e21_V_per_m2": 1.59, "asymmetry": 0.33}, "C9": {"Vzz_1e21_V_per_m2": 2.82, "asymmetry": 0.48}, "C10": {"Vzz_1e21_V_per_m2": 4.62, "asymmetry": 0.37}, "C11": {"Vzz_1e21_V_per_m2": -3.01, "asymmetry": 0.04}, "C12": {"Vzz_1e21_V_per_m2": 2.75, "asymmetry": 0.24}, "H1": {"Vzz_1e21_V_per_m2": 2.85, "asymmetry": 0.06, "isotope": "2H", "quadrupole_coupling_size_MHz": 0.197, "highest_NQR_line_MHz": 0.151}, "H2": {"Vzz_1e21_V_per_m2": 2.84, "asymmetry": 0.06, "isotope": "2H", "quadrupole_coupling_size_MHz": 0.196, "highest_NQR_line_MHz": 0.15}, "H3": {"Vzz_1e21_V_per_m2": 2.68, "asymmetry": 0.03, "isotope": "2H", "quadrupole_coupling_size_MHz": 0.185, "highest_NQR_line_MHz": 0.14}, "H4": {"Vzz_1e21_V_per_m2": 2.87, "asymmetry": 0.06, "isotope": "2H", "quadrupole_coupling_size_MHz": 0.198, "highest_NQR_line_MHz": 0.152}, "H5": {"Vzz_1e21_V_per_m2": 2.7, "asymmetry": 0.04, "isotope": "2H", "quadrupole_coupling_size_MHz": 0.186, "highest_NQR_line_MHz": 0.142}, "H6": {"Vzz_1e21_V_per_m2": 2.75, "asymmetry": 0.06, "isotope": "2H", "quadrupole_coupling_size_MHz": 0.19, "highest_NQR_line_MHz": 0.145}, "H7": {"Vzz_1e21_V_per_m2": 2.6, "asymmetry": 0.06, "isotope": "2H", "quadrupole_coupling_size_MHz": 0.179, "highest_NQR_line_MHz": 0.137}, "H8": {"Vzz_1e21_V_per_m2": 2.92, "asymmetry": 0.05, "isotope": "2H", "quadrupole_coupling_size_MHz": 0.202, "highest_NQR_line_MHz": 0.154}, "H9": {"Vzz_1e21_V_per_m2": 2.66, "asymmetry": 0.02, "isotope": "2H", "quadrupole_coupling_size_MHz": 0.183, "highest_NQR_line_MHz": 0.138}, "H10": {"Vzz_1e21_V_per_m2": 2.71, "asymmetry": 0.06, "isotope": "2H", "quadrupole_coupling_size_MHz": 0.187, "highest_NQR_line_MHz": 0.143}, "H11": {"Vzz_1e21_V_per_m2": 2.76, "asymmetry": 0.08, "isotope": "2H", "quadrupole_coupling_size_MHz": 0.191, "highest_NQR_line_MHz": 0.147}, "H12": {"Vzz_1e21_V_per_m2": 3.29, "asymmetry": 0.21, "isotope": "2H", "quadrupole_coupling_size_MHz": 0.227, "highest_NQR_line_MHz": 0.183}, "H13": {"Vzz_1e21_V_per_m2": 2.9, "asymmetry": 0.07, "isotope": "2H", "quadrupole_coupling_size_MHz": 0.2, "highest_NQR_line_MHz": 0.154}, "O1": {"Vzz_1e21_V_per_m2": 12.8, "asymmetry": 0.02, "isotope": "17O", "quadrupole_coupling_size_MHz": 7.9, "highest_NQR_line_MHz": 2.37}, "O2": {"Vzz_1e21_V_per_m2": 12.2, "asymmetry": 0.09, "isotope": "17O", "quadrupole_coupling_size_MHz": 7.58, "highest_NQR_line_MHz": 2.27}, "O3": {"Vzz_1e21_V_per_m2": -14.9, "asymmetry": 0.31, "isotope": "17O", "quadrupole_coupling_size_MHz": 9.21, "highest_NQR_line_MHz": 2.71}, "O4": {"Vzz_1e21_V_per_m2": 16.0, "asymmetry": 0.45, "isotope": "17O", "quadrupole_coupling_size_MHz": 9.92, "highest_NQR_line_MHz": 2.87}, "N": {"Vzz_1e21_V_per_m2": -7.97, "asymmetry": 0.29, "Vzz_axis": "at 89° to the line to its nearest atom, an H", "isotope": "14N", "quadrupole_coupling_size_MHz": 3.94, "highest_NQR_line_MHz": 3.23}, "S": {"Vzz_1e21_V_per_m2": -2.21, "asymmetry": 0.39, "isotope": "33S", "quadrupole_coupling_size_MHz": 3.71, "highest_NQR_line_MHz": 1.9}}}, "ground_state": {"method": "r²SCAN+rVV10", "program": "dft", "energy_above_hull_meV_per_atom": 230, "magnetic_order": "none"}, "notes_on_the_results": {"notes": ["By Löwdin's projections, N's p orbital along the axis of Vzz holds 1.62 electrons, and the two across it 1.24 each on average. These counts move charge from anions to cations, so they compare only between sites with like neighbours, and to about 0.03 electron. In our tests such counts followed large changes of a gradient, but not always those of about 10%.", "Where the asymmetry is near 1, Vzz's sign and axis say little.", "The remaining notes are on the crystal's structure and ground state.", "Its volume ends 7% smaller than in the measured structure from which it began. The calculation leaves out thermal and zero-point expansion."]}, "run_times": {"this_property": ["r²SCAN+rVV10 single point with electric field gradients (62 atoms, 96 k-points): 26 s on 16 vCPUs (AMD EPYC).", "r²SCAN+rVV10 single point (62 atoms, 96 k-points): 40 s on 16 vCPUs (AMD EPYC).", "Together these used 18 vCPU-minutes."]}}